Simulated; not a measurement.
{"formula": "Ba2Mg4Sn3Ge", "space_group": "P-4m2", "property": "optical response and colour of a metal", "method": {"name": "r²SCAN", "program": "dft", "known_error": "In our tests on 21 metals, its reflectance near 633 nm missed the measured one by 4 percentage points in the median, but by 19 to 28 in copper, TiN and AuAl₂, and in an earlier test by 38 in VN."}, "notes": ["The spectrum is that of independent particles, without local fields or spin–orbit coupling. The free electrons' damping isn't calculated, but taken as 0.1 eV. The transitions between bands are smeared by 0.1 eV, and their lifetimes, which would smooth peaks and dips, are left out.", "A reflectance is a flat surface's at normal incidence, and the colour is that of its mirror reflection in daylight. They and ε are means over polarisations. The film is free-standing and has that mean ε, and the sunlight is AM1.5G. The sphere is far smaller than the wavelength, and a value for a range is a mean over photon energy. The dip is the lowest clear local minimum from 390 to 750 nm, and its place is only rough.", "The lowest plasmon is taken as the first energy at which ε₁ rises through zero with an ε₂ under 2, or under 5 if that zero is sharp. The strongest peak of energy loss can lie far higher. Over 8 eV ε₁ often grazes zero, so the plasmon can be many eV wide, and another zero could have counted. Its energy hasn't been tested against measurement."], "values": {"unscreened_plasma_energy_of_free_electrons_eV": 4.16, "least_unscreened_plasma_energy_over_polarisations_eV": 0.67, "polarisation_of_plasmon_and_onset": "across c", "lowest_plasmon_eV": 11.19, "interband_onset_eV": null, "reflectance_percent": {"450 nm": 54, "550 nm": 47, "633 nm": 38, "650 nm": 38}, "permittivity_at_633_nm": {"ε1": 11, "ε2": 12}, "dip_in_reflectance": {"wavelength_nm": 700, "reflectance_percent": 36}, "interband_ε2": {"0.5 eV": 20, "0.75 eV": 9.8, "1 eV": 6.4, "1.25 eV": 5.7, "1.5 eV": 8.9, "2 eV": 12, "3 eV": 19, "5 eV": 4.9}, "colour_CIELAB": {"L*": 73, "a*": -3, "b*": -8, "C*": 9}, "sunlight_absorbed_by_an_opaque_piece_percent": 49, "daylight_through_a_10_nm_film_percent": 25, "width_of_hyperbolic_range_eV": 0.96, "absorption_of_a_small_sphere_in_water_um2_per_um3": {"400 to 700 nm": 11, "700 to 1350 nm": 9.4}, "mean_interband_ε2_from_800_to_2500_nm": 9.1}, "structure": {"cell": {"a": 4.846, "c": 12.049}, "sites": [["Ba", "2g", 0, 0.5, 0.2581], ["Mg", "1a", 0, 0, 0], ["Mg", "1b", 0.5, 0.5, 0], ["Mg", "2g", 0, 0.5, 0.6263], ["Sn", "1c", 0.5, 0.5, 0.5], ["Sn", "2g", 0, 0.5, 0.8614], ["Ge", "1d", 0, 0, 0.5]], "relaxed_in": "r²SCAN", "starting_structure": "a calculated one from the Alexandria database"}, "ground_state": {"method": "r²SCAN", "program": "dft", "energy_above_hull_meV_per_atom": 33, "magnetic_order": "none"}, "notes_on_the_results": {"notes": ["The free electrons' plasma energy is 4.16 eV (5.1 across c and 0.7 along c). The plasmon is given for light polarised across c, where the crystal conducts best. That polarisation's ε₁ first rises through zero at 1.46 eV, but with an ε₂ of 6.7 that is too damped to count as a plasmon. The lowest zero that is sharp, or has little loss, is the plasmon at 11.19 eV.", "Up to 8 eV, the mean ε₂ of the transitions between bands has a local peak of 22 at 2.8 eV. For light polarised across c, the ε₂ of the transitions between bands is already over 1 at 0.3 eV, the lowest energy that is looked at, so no onset is given. A clear window, in which it stays under 1 just above the plasmon, is looked for only where the plasmon lies under 5 eV.", "At 633 nm, by axis, ε is 8.2 + 8.0i across c and 17 + 21i along c. Depending on the polarisation, it reflects 33% across c and 49% along c, a contrast of 16 points.", "Between 0.5 and 5 eV, a small sphere of it in water absorbs with its most prominent peak at 1.35 eV, where its cross-section for each volume is 16 μm² per μm³ and ε is −3.1 + 6.1i for the polarisation that absorbs most. By 5 eV that cross-section has risen further, to 103. The sphere's plasmon needs ε₁ near −3.5 and a small ε₂.", "From 0.3 eV, the lowest energy that is looked at, to 1.26 eV the crystal is hyperbolic: ε₁ is negative for one polarisation and positive for another, and in both larger in size than ε₂. The loss matters least at 0.76 eV, where ε is −40 + 17i across c and 16 + 5.5i along c. Its upper end is set by the negative ε₁, and just beyond it ε is −6.0 + 6.3i across c."]}, "run_times": {"this_property": ["r²SCAN single point with independent-particle optics (10 atoms, 256 k-points, 128-point k-mesh for the optics, 147 bands, k·p interpolation between the k-points): 2.1 min on 4 vCPUs (AMD EPYC)."]}}